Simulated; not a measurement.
{"formula": "La2GeI2", "space_group": "R-3m", "property": "point defect", "of": {"defect": "Mg on La's site"}, "method": {"name": "r²SCAN+rVV10 supercell at one k-point, searched from several starting structures in PBEsol, corrected for its size, and set against HSE06's band edges", "program": "VASP 6.6.1, with our DFT code for the band edges and the permittivity, and pydefect 0.10.1 for the correction", "known_error": "Twenty-four acceptors' levels were 0.26 eV from measured ones on average, and mostly too deep; formation energies were 0.5 eV off for Schottky and Frenkel pairs, nearly all in halides, and a like calculation of neutral oxygen vacancies was 0.8 eV off."}, "notes": ["Charges from +1 to −1 were calculated, in a supercell of 50 atoms whose images lie 11.8 Å apart. There, at one mean-value k-point, away from Γ, VASP relaxed nine defect structures with PBEsol, and then, with r²SCAN+rVV10, the best at each charge that the defect held. A relaxation stops, often at its first step in the second functional, once it is predicted to gain under 4 meV more in the first or 8 meV in the second, and that gain is counted. One that runs out of steps may have up to 50 meV left. The size correction (after Kumagai and Oba) uses a static permittivity of 7 to 35 by axis.", "I₂ is taken as no richer than at 1000 K and 1 bar, and all else is at 0 K.", "Only the nearest neighbours are listed, so longer bonds may be left out."], "caution": "Some of these results are doubtful; see the notes after them.", "structure": {"cell": {"a": 4.47, "c": 32.493}, "sites": [["La", "6c", 0, 0, 0.3851], ["Ge", "3a", 0, 0, 0], ["I", "6c", 0, 0, 0.2183]], "relaxed_in": "r²SCAN+rVV10", "starting_structure": "a measured one from the Crystallography Open Database"}, "values": {"host_band_gap_eV": 0.7, "stable_charges": [0, -1], "further_charges_may_be_stable": true, "transition_levels": [{"charges": "0/-1", "above_valence_band_eV": null, "below_conduction_band_eV": null}], "formation_energy_with_fermi_level_at_valence_band_top_eV": {"0": null, "-1": 1.68}, "formation_energy_with_fermi_level_in_mid_gap_eV": 1.33, "growth_for_these_energies": {"favours_the_defect": "most", "chemical_potentials_from_elements_at_0_K_eV": {"Mg": -0.4, "La": -1.77}, "in_equilibrium_with": ["solid LaI₃ from the Materials Project", "solid La₅Ge₅I₃ (structure by analogy)", "solid La₄Mg₅Ge₆"]}}, "ground_state": {"method": "r²SCAN+rVV10", "program": "our DFT code", "energy_above_hull_meV_per_atom": 0, "magnetic_order": "none"}, "notes_on_the_results": {"notes": ["Aligned by the mean electrostatic potential, HSE06's valence-band top lies 0.10 eV below r²SCAN+rVV10's, and its conduction-band bottom 0.02 eV above r²SCAN+rVV10's, whose gap is 0.58 eV with the supercell's settings. These values leave out spin–orbit coupling, which narrows the ground state's gap by 0.08 eV. Unless it is said below, a deep level stays put while those edges move, so its depth changes by that edge's shift.", "The level (0/−1) isn't settled: at a charge of 0, not every starting structure settled in the search for a distortion that traps its hole. It isn't known whether the defect can turn positive.", "At a charge of −1, it has 3 Ge at 2.83 to 2.86 Å and 1 I at 3.22 Å, where La had 3 Ge at 3.08 Å and 3 I at 3.30 Å (of which 2 I are now 3.68 to 3.76 Å away), and lies 0.6 Å off the site.", "Much of the conduction-band bottom lies on La, whose 4f levels r²SCAN+rVV10 misplaces, so the defect's levels are less sure than usual.", "These further numbers aren't settled. With a calculated band mass of 1.5 free-electron masses, a hydrogen-like model would bind the hole at a charge of 0 by roughly 0.05 eV.", "These numbers aren't settled, and are only for information. With the Fermi level at the valence-band top, the formation energy came out at 1.63 eV or less at a charge of 0. A bound isn't a run's energy, but that of the next charge with a weakly bound carrier added.", "The remaining notes are on the crystal's structure and ground state.", "At its size, the gap in r²SCAN+rVV10 is typically 20 to 40% too narrow, by our tests, and can be under half the real one."]}, "run_times": {"this_property": ["Our DFT code, r²SCAN single point, 2 runs (5 atoms): 6 s (50 k-points) and 8 s (338 k-points) on 4 vCPUs (AMD EPYC).", "Our DFT code, r²SCAN single point with band energies, 2 runs (5 atoms, 121 k-points): 9 s (bands at 95 k-points) and 9 s (bands at 34 k-points) on 4 vCPUs (AMD EPYC).", "Our DFT code, HSE06 single point with band energies (5 atoms, 100 k-points, bands at 3 k-points): 80 s on 16 vCPUs (Intel Xeon).", "Our DFT code, r²SCAN single point with band energies (5 atoms, 98 k-points, bands at 4 k-points): 9 s on 4 vCPUs (Intel Xeon).", "Our DFT code, r²SCAN DFPT Γ-point phonons, permittivity and Born charges with their ground state (5 atoms, 338 k-points, further k-points of its own for the field's response): 88 s on 16 vCPUs (Intel Xeon).", "pydefect, finite-size charge corrections, 7 runs: 2 to 3 s each on 4 vCPUs (AMD EPYC), summing to 16 s.", "Its runs, timed or not, include those on the perfect crystal, and any on an element, but not those behind its hull of competing phases."]}}